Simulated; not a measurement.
{"material": "IrSn₂ on β-Ga₂O₃(001)", "family": "contacts to zinc oxide and gallium oxide", "design": {"semiconductor": "beta-Ga2O3", "face": "(001)", "contact": "IrSn2"}, "name": "IrSn₂ on β-Ga₂O₃(001)", "semiconductor": "beta-Ga2O3", "semiconductor_face": "(001)", "contact": "IrSn2", "contact_structure": "relaxed from COD 9009019", "contact_space_group": "Fm-3m", "spin": "none, so any magnetic order is left out", "terminating_element": null, "segregated_element": null, "method": "Periodic cells of alternating semiconductor and contact, each with two interfaces and its own orientation of the contact, which takes the strain. The learned potential PET-MAD chose each cell's endings and arrangement. The DFT code then relaxed all but the semiconductor's middle in r²SCAN (PAW, 480 eV). A barrier joins r²SCAN's Fermi level to the bulk's HSE06 band edges through the electrostatic potential in that middle. It and the interface energy are means of the cell's two interfaces. The interface energy is against the bulk semiconductor and the strained contact, whose strain energy is the learned potential's, at the chemical potentials given, which are in the middle of any range that is left free, and against the pure element for any added atoms. That with no reservoir has each cell at the potentials that favour it least, of those that the two crystals allow. A relaxation has settled once its forces are under 0.12 eV/Å and the next step promises under 0.03 eV, or once they are under 0.35 eV/Å and two steps have gained under 0.03 eV.", "check_against_measurements": {"summary": "This method failed its comparison with measurements on such contacts. Against published electron barriers of 28 contacts on ZnO and β-Ga₂O₃, it was 0.57 eV off (root mean square), and 0.28 eV too low on average. The difference between two contacts was 0.75 eV off, which is worse than the 0.25 eV of predicting none, as it makes barriers vary with the metal far more than measured ones do. Compounds and interface energies are unchecked. That comparison came before the search was made to favour stoichiometric faces, and a rerun of most of its cases was still worse than predicting none. The calculated gaps of ZnO and β-Ga₂O₃ are only 2.50 and 4.19 eV, against a measured 3.35 (as quoted in Allen's thesis, University of Canterbury, 2008) and 4.88 (as quoted by Mock et al., Physical Review B 96, 245205, 2017), so hole barriers are probably too low. So these values are this method's, and aren't known to be a real contact's.", "properties": {}}, "notes": ["every interface is clean and at 0 K; the search lets the outer 3 to 4 Å of each crystal mix, which for a reactive metal can take up most or all of the contact, as that may be only 11 Å thick", "the search is short and can miss the lowest arrangement, and the barriers have no image lowering or band bending", "the k-mesh is shifted to leave out the zone's centre, so states at a band's very edge aren't sampled; a negative barrier means that the Fermi level lies in the band, and its size is rough", "in choosing the cells, any more or less O than a stoichiometric face has was priced at whichever end of the semiconductor's range of chemical potentials favours it least"], "caution": "Some of these results are doubtful; see the notes after them.", "electron_barrier_eV": 1.09, "hole_barrier_eV": 3.09, "hse06_band_gap_eV": 4.19, "interface_energy_J_per_m2": 1.33, "interface_energy_with_no_reservoir_J_per_m2": 1.57, "values_are": "means over the cells", "cells_without_a_result": 0, "barrier_standard_error_eV": 0.19, "barrier_standard_error_is": "from the 0.27 eV by which such a contact's cells usually scatter", "chemical_potentials_against_the_elements_eV": {"Ga": -2.61, "O": -1.74, "Ir": -0.57, "Sn": -0.29}, "cells": [{"contact_face": "(100)", "contact_strains_percent": [-3.8, -4.6], "area_angstrom2": 74.5, "formula": "Ga64Ir16O96Sn40", "electron_barrier_eV": 1.24, "hole_barrier_eV": 2.94, "interface_energy_J_per_m2": 1.25, "k_mesh": [4, 2, 1], "largest_force_eV_per_angstrom": 0.097, "relaxation_settled": true, "thickest_mixed_layer_angstrom": 0.0, "contact_atoms": 56, "contact_atoms_over_3.6_angstrom_from_the_semiconductors": 40, "structure_from_the_learned_potential": {"lattice_angstrom": [[-6.077, 0.0, 0.0], [0.0, -12.256, 0.0], [1.528, 2.431, 38.552]], "species": ["Ir", "Ir", "Ir", "Ir", "Sn", "Sn", "Sn", "Sn", "Sn", "Sn", "Sn", "Sn", "O", "O", "O", "O", "Ga", "Ga", "Ga", "Ga", "O", "O", "O", "O", "Ga", "Ga", "Ga", "Ga", "O", "O", "O", "O", "O", "O", "O", "O", "Ga", "Ga", "Ga", "Ga", "O", "O", "O", "O", "Ga", "Ga", "Ga", "Ga", "O", "O", "O", "O", "O", "O", "O", "O", "Ga", "Ga", "Ga", "Ga", "O", "O", "O", "O", "Ga", "Ga", "Ga", "Ga", "O", "O", "O", "O", "O", "O", "O", "O", "Ga", "Ga", "Ga", "Ga", "O", "O", "O", "O", "Ga", "Ga", "Ga", "Ga", "O", "O", "O", "O", "O", "O", "O", "O", "Ga", "Ga", "Ga", "Ga", "O", "O", "O", "O", "Ga", "Ga", "Ga", "Ga", "O", "O", "O", "O", "O", "O", "O", "O", "Ga", "Ga", "Ga", "Ga", "O", "O", "O", "O", "Ga", "Ga", "Ga", "Ga", "O", "O", "O", "O", "O", "O", "O", "O", "Ga", "Ga", "Ga", "Ga", "O", "O", "O", "O", "Ga", "Ga", "Ga", "Ga", "O", "O", "O", "O", "O", "O", "O", "O", "Ga", "Ga", "Ga", "Ga", "O", "O", "O", "O", "Ga", "Ga", "Ga", "Ga", "O", "O", "O", "O", "Sn", "Sn", "Sn", "Sn", "Sn", "Sn", "Sn", "Sn", "Ir", "Ir", "Ir", "Ir", "Sn", "Sn", "Sn", "Sn", "Sn", "Sn", "Sn", "Sn", "Ir", "Ir", "Ir", "Ir", "Sn", "Sn", "Sn", "Sn", "Sn", "Sn", "Sn", "Sn", "Ir", "Ir", "Ir", "Ir", "Sn", "Sn", "Sn", "Sn", "Sn", "Sn", "Sn", "Sn"], "cartesian_positions_angstrom": [[-2.368, -1.05, -14.221], [-2.329, -7.174, -14.226], [-5.488, -10.296, -14.181], [-5.25, -4.158, -14.176], [-0.211, -6.186, -12.775], [-3.198, -5.177, -12.704], [-1.338, -9.141, -12.704], [-4.32, -8.284, -12.716], [-1.105, -2.995, -12.717], [-3.506, -11.311, -12.696], [-0.463, -12.276, -12.687], [-4.186, -2.161, -12.594], [-4.27, -11.956, -10.801], [-1.238, -12.061, -10.758], [-3.249, -5.896, -10.75], [-0.228, -5.966, -10.724], [-0.245, -2.775, -10.145], [-4.38, -8.886, -10.134], [-3.295, -2.766, -10.116], [-1.352, -8.898, -10.112], [-4.808, -3.789, -9.802], [-5.893, -9.878, -9.765], [-2.872, -9.89, -9.746], [-1.771, -3.759, -9.747], [-4.736, -5.685, -9.532], [-2.858, -11.793, -9.516], [-5.888, -11.777, -9.516], [-1.7, -5.67, -9.516], [-6.04, -1.416, -8.885], [-3.022, -1.405, -8.862], [-1.555, -7.544, -8.848], [-4.583, -7.539, -8.847], [-1.465, -11.644, -8.113], [-0.061, -5.517, -8.108], [-4.511, -11.645, -8.108], [-3.097, -5.519, -8.101], [-1.483, -1.265, -7.406], [-4.523, -1.265, -7.404], [-0.04, -7.389, -7.401], [-3.079, -7.39, -7.399], [-4.524, -3.174, -7.119], [-0.032, -9.3, -7.097], [-1.486, -3.168, -7.099], [-3.068, -9.3, -7.086], [-6.045, -4.171, -6.804], [-3.006, -4.171, -6.802], [-1.549, -10.299, -6.796], [-4.588, -10.296, -6.796], [-4.592, -7.035, -6.262], [-3.009, -0.907, -6.268], [-1.552, -7.034, -6.262], [0.03, -0.91, -6.27], [-4.563, -10.778, -5.034], [-3.034, -4.642, -5.036], [-1.524, -10.779, -5.033], [0.006, -4.642, -5.037], [-4.557, -7.505, -4.484], [-3.038, -1.377, -4.484], [-1.519, -7.505, -4.484], [0.0, -1.377, -4.484], [-4.557, -2.371, -4.196], [-3.038, -8.498, -4.196], [-1.519, -2.371, -4.196], [0.0, -8.498, -4.196], [-4.557, -4.28, -3.866], [-3.038, -10.408, -3.866], [-1.519, -4.28, -3.866], [0.0, -10.408, -3.866], [-4.557, -6.171, -3.178], [-3.038, -0.043, -3.178], [-1.519, -6.171, -3.178], [0.0, -0.043, -3.178], [-4.557, -10.242, -2.462], [-3.038, -4.115, -2.462], [-1.519, -10.242, -2.462], [0.0, -4.115, -2.462], [-4.557, -12.133, -1.775], [-3.038, -6.005, -1.775], [-1.519, -12.133, -1.775], [0.0, -6.005, -1.775], [-4.557, -1.787, -1.445], [-3.038, -7.915, -1.445], [-1.519, -1.787, -1.445], [0.0, -7.915, -1.445], [-4.557, -8.908, -1.156], [-3.038, -2.78, -1.156], [-1.519, -8.908, -1.156], [0.0, -2.78, -1.156], [-4.557, -5.652, -0.616], [-3.038, -11.78, -0.616], [-1.519, -5.652, -0.616], [0.0, -11.78, -0.616], [-4.557, -9.376, 0.616], [-3.038, -3.248, 0.616], [-1.519, -9.376, 0.616], [0.0, -3.248, 0.616], [-4.557, -6.119, 1.156], [-3.038, -12.247, 1.156], [-1.519, -6.119, 1.156], [0.0, -12.247, 1.156], [-4.557, -0.985, 1.445], [-3.038, -7.113, 1.445], [-1.519, -0.985, 1.445], [0.0, -7.113, 1.445], [-4.557, -2.894, 1.775], [-3.038, -9.022, 1.775], [-1.519, -2.894, 1.775], [0.0, -9.022, 1.775], [-4.557, -4.785, 2.462], [-3.038, -10.913, 2.462], [-1.519, -4.785, 2.462], [0.0, -10.913, 2.462], [-4.557, -8.857, 3.178], [-3.038, -2.729, 3.178], [-1.519, -8.857, 3.178], [0.0, -2.729, 3.178], [-4.557, -10.747, 3.866], [-3.038, -4.619, 3.866], [-1.519, -10.747, 3.866], [0.0, -4.619, 3.866], [-4.557, -0.401, 4.196], [-3.038, -6.529, 4.196], [-1.519, -0.401, 4.196], [0.0, -6.529, 4.196], [-4.557, -7.522, 4.484], [-3.038, -1.394, 4.484], [-1.519, -7.522, 4.484], [0.0, -1.394, 4.484], [-4.551, -4.256, 5.037], [-3.044, -10.376, 5.035], [-1.514, -4.257, 5.036], [-0.004, -10.375, 5.034], [-4.527, -7.988, 6.271], [-3.073, -1.863, 6.262], [-1.488, -7.991, 6.268], [-0.032, -1.864, 6.263], [-0.028, -10.856, 6.796], [-3.066, -10.858, 6.797], [-1.484, -4.728, 6.802], [-4.523, -4.728, 6.804], [-1.547, -11.856, 7.084], [-6.042, -5.733, 7.094], [-4.587, -11.855, 7.097], [-3.003, -5.725, 7.118], [-1.559, -1.509, 7.398], [-4.596, -1.511, 7.4], [-3.003, -7.634, 7.403], [-6.04, -7.634, 7.406], [-1.576, -3.379, 8.099], [-2.992, -9.508, 8.108], [-4.617, -3.382, 8.107], [-6.022, -9.51, 8.113], [-3.062, -1.36, 8.848], [-0.034, -1.355, 8.848], [-1.504, -7.494, 8.863], [-4.522, -7.482, 8.885], [-0.179, -3.23, 9.516], [-1.334, -9.361, 9.519], [-4.364, -9.377, 9.518], [-3.216, -3.215, 9.532], [-0.25, -5.14, 9.737], [-1.35, -11.266, 9.739], [-4.372, -11.277, 9.763], [-3.288, -5.11, 9.802], [-5.908, 0.001, 10.108], [-1.773, -6.13, 10.114], [-2.858, -0.01, 10.13], [-4.803, -6.122, 10.141], [-4.785, -2.935, 10.724], [-1.729, -3.007, 10.75], [-5.789, -9.094, 10.76], [-2.745, -9.201, 10.805], [-2.663, -6.742, 12.59], [-5.012, -8.875, 12.689], [-1.98, -9.848, 12.701], [-5.66, -5.904, 12.714], [-2.794, -0.614, 12.708], [-1.673, -3.727, 12.702], [-5.895, -12.006, 12.7], [-4.762, -2.71, 12.774], [-3.728, -4.742, 14.176], [-3.964, -10.866, 14.183], [-0.805, -1.727, 14.222], [-0.848, -7.85, 14.222], [-2.302, -6.28, 15.922], [-5.35, -3.267, 15.926], [-2.356, -0.142, 15.881], [-5.448, -9.38, 15.944], [-2.318, -3.21, 15.953], [-5.386, -0.191, 15.935], [-2.413, -9.347, 15.91], [-5.334, -6.31, 15.878], [-3.881, -7.825, 17.59], [-0.784, -4.778, 17.595], [-3.842, -1.696, 17.598], [-0.869, -10.895, 17.594], [-5.384, -6.306, 19.291], [-5.35, -3.234, 19.276], [-2.308, -3.234, 19.276], [-2.345, -0.174, 19.294], [-5.383, -0.162, 19.256], [-5.409, -9.363, 19.275], [-2.374, -9.362, 19.274], [-2.346, -6.296, 19.257], [-0.867, -7.83, 20.955], [-3.843, -4.773, 20.952], [-0.781, -1.689, 20.956], [-3.879, -10.9, 20.959], [-2.354, -6.329, 22.665], [-2.316, -3.261, 22.597], [-5.347, -3.202, 22.624], [-5.329, -0.162, 22.674], [-2.299, -0.189, 22.628], [-2.409, -9.381, 22.642], [-5.444, -9.346, 22.601], [-5.382, -6.284, 22.617]]}, "structure_relaxed_in_r2scan": {"lattice_angstrom": [[-6.077, 0.0, 0.0], [0.0, -12.256, 0.0], [1.538, 2.411, 38.524]], "species": ["Ir", "Ir", "Ir", "Ir", "Sn", "Sn", "Sn", "Sn", "Sn", "Sn", "Sn", "Sn", "O", "O", "O", "O", "Ga", "Ga", "Ga", "Ga", "O", "O", "O", "O", "Ga", "Ga", "Ga", "Ga", "O", "O", "O", "O", "O", "O", "O", "O", "Ga", "Ga", "Ga", "Ga", "O", "O", "O", "O", "Ga", "Ga", "Ga", "Ga", "O", "O", "O", "O", "O", "O", "O", "O", "Ga", "Ga", "Ga", "Ga", "O", "O", "O", "O", "Ga", "Ga", "Ga", "Ga", "O", "O", "O", "O", "O", "O", "O", "O", "Ga", "Ga", "Ga", "Ga", "O", "O", "O", "O", "Ga", "Ga", "Ga", "Ga", "O", "O", "O", "O", "O", "O", "O", "O", "Ga", "Ga", "Ga", "Ga", "O", "O", "O", "O", "Ga", "Ga", "Ga", "Ga", "O", "O", "O", "O", "O", "O", "O", "O", "Ga", "Ga", "Ga", "Ga", "O", "O", "O", "O", "Ga", "Ga", "Ga", "Ga", "O", "O", "O", "O", "O", "O", "O", "O", "Ga", "Ga", "Ga", "Ga", "O", "O", "O", "O", "Ga", "Ga", "Ga", "Ga", "O", "O", "O", "O", "O", "O", "O", "O", "Ga", "Ga", "Ga", "Ga", "O", "O", "O", "O", "Ga", "Ga", "Ga", "Ga", "O", "O", "O", "O", "Sn", "Sn", "Sn", "Sn", "Sn", "Sn", "Sn", "Sn", "Ir", "Ir", "Ir", "Ir", "Sn", "Sn", "Sn", "Sn", "Sn", "Sn", "Sn", "Sn", "Ir", "Ir", "Ir", "Ir", "Sn", "Sn", "Sn", "Sn", "Sn", "Sn", "Sn", "Sn", "Ir", "Ir", "Ir", "Ir", "Sn", "Sn", "Sn", "Sn", "Sn", "Sn", "Sn", "Sn"], "cartesian_positions_angstrom": [[-2.392, -1.033, -14.225], [-2.346, -7.145, -14.226], [-5.519, -10.276, -14.196], [-5.257, -4.15, -14.179], [-0.239, -6.154, -12.785], [-3.227, -5.175, -12.712], [-1.334, -9.075, -12.711], [-4.323, -8.293, -12.724], [-1.046, -2.922, -12.702], [-3.577, -11.322, -12.716], [-0.568, -12.178, -12.699], [-4.118, -2.214, -12.593], [-4.297, -11.976, -10.791], [-1.262, -12.055, -10.727], [-3.232, -5.89, -10.74], [-0.21, -5.957, -10.712], [-0.227, -2.775, -10.132], [-4.384, -8.88, -10.143], [-3.269, -2.768, -10.123], [-1.351, -8.903, -10.115], [-4.787, -3.781, -9.758], [-5.892, -9.878, -9.737], [-2.879, -9.889, -9.726], [-1.749, -3.758, -9.706], [-4.724, -5.676, -9.526], [-2.868, -11.79, -9.511], [-5.892, -11.771, -9.508], [-1.687, -5.667, -9.513], [-6.037, -1.412, -8.853], [-3.015, -1.406, -8.84], [-1.554, -7.546, -8.829], [-4.579, -7.536, -8.83], [-1.468, -11.638, -8.095], [-0.058, -5.514, -8.094], [-4.51, -11.641, -8.096], [-3.091, -5.514, -8.087], [-1.483, -1.255, -7.412], [-4.522, -1.26, -7.41], [-0.036, -7.382, -7.41], [-3.076, -7.384, -7.409], [-4.525, -3.165, -7.08], [-0.029, -9.291, -7.067], [-1.486, -3.157, -7.062], [-3.066, -9.29, -7.059], [-6.046, -4.166, -6.805], [-3.005, -4.165, -6.804], [-1.547, -10.291, -6.799], [-4.585, -10.289, -6.802], [-4.59, -7.036, -6.252], [-3.01, -0.908, -6.256], [-1.549, -7.036, -6.252], [0.03, -0.909, -6.258], [-4.562, -10.764, -5.025], [-3.033, -4.63, -5.025], [-1.523, -10.764, -5.024], [0.006, -4.631, -5.026], [-4.557, -7.505, -4.484], [-3.038, -1.377, -4.484], [-1.519, -7.505, -4.484], [0.0, -1.377, -4.484], [-4.557, -2.371, -4.196], [-3.038, -8.498, -4.196], [-1.519, -2.371, -4.196], [0.0, -8.498, -4.196], [-4.557, -4.28, -3.866], [-3.038, -10.408, -3.866], [-1.519, -4.28, -3.866], [0.0, -10.408, -3.866], [-4.557, -6.171, -3.178], [-3.038, -0.043, -3.178], [-1.519, -6.171, -3.178], [0.0, -0.043, -3.178], [-4.557, -10.242, -2.462], [-3.038, -4.115, -2.462], [-1.519, -10.242, -2.462], [0.0, -4.115, -2.462], [-4.557, -12.133, -1.775], [-3.038, -6.005, -1.775], [-1.519, -12.133, -1.775], [0.0, -6.005, -1.775], [-4.557, -1.787, -1.445], [-3.038, -7.915, -1.445], [-1.519, -1.787, -1.445], [0.0, -7.915, -1.445], [-4.557, -8.908, -1.156], [-3.038, -2.78, -1.156], [-1.519, -8.908, -1.156], [0.0, -2.78, -1.156], [-4.557, -5.652, -0.616], [-3.038, -11.78, -0.616], [-1.519, -5.652, -0.616], [0.0, -11.78, -0.616], [-4.557, -9.376, 0.616], [-3.038, -3.248, 0.616], [-1.519, -9.376, 0.616], [0.0, -3.248, 0.616], [-4.557, -6.119, 1.156], [-3.038, -12.247, 1.156], [-1.519, -6.119, 1.156], [0.0, -12.247, 1.156], [-4.557, -0.985, 1.445], [-3.038, -7.113, 1.445], [-1.519, -0.985, 1.445], [0.0, -7.113, 1.445], [-4.557, -2.894, 1.775], [-3.038, -9.022, 1.775], [-1.519, -2.894, 1.775], [0.0, -9.022, 1.775], [-4.557, -4.785, 2.462], [-3.038, -10.913, 2.462], [-1.519, -4.785, 2.462], [0.0, -10.913, 2.462], [-4.557, -8.857, 3.178], [-3.038, -2.729, 3.178], [-1.519, -8.857, 3.178], [0.0, -2.729, 3.178], [-4.557, -10.747, 3.866], [-3.038, -4.619, 3.866], [-1.519, -10.747, 3.866], [0.0, -4.619, 3.866], [-4.557, -0.401, 4.196], [-3.038, -6.529, 4.196], [-1.519, -0.401, 4.196], [0.0, -6.529, 4.196], [-4.557, -7.522, 4.484], [-3.038, -1.394, 4.484], [-1.519, -7.522, 4.484], [0.0, -1.394, 4.484], [-4.551, -4.269, 5.026], [-3.043, -10.392, 5.026], [-1.514, -4.269, 5.026], [-0.004, -10.391, 5.024], [-4.525, -7.99, 6.258], [-3.068, -1.863, 6.252], [-1.488, -7.991, 6.256], [-0.028, -1.863, 6.252], [-0.026, -10.864, 6.8], [-3.064, -10.866, 6.802], [-1.483, -4.734, 6.804], [-4.524, -4.733, 6.806], [-1.545, -11.864, 7.061], [-6.041, -5.742, 7.063], [-4.584, -11.864, 7.069], [-3.003, -5.734, 7.08], [-1.554, -1.515, 7.409], [-4.591, -1.517, 7.41], [-3.0, -7.639, 7.411], [-6.038, -7.644, 7.413], [-1.567, -3.385, 8.089], [-2.986, -9.514, 8.096], [-4.61, -3.386, 8.095], [-6.021, -9.517, 8.096], [-3.054, -1.362, 8.831], [-0.03, -1.352, 8.83], [-1.491, -7.493, 8.841], [-4.512, -7.487, 8.854], [-0.16, -3.232, 9.514], [-1.343, -9.365, 9.513], [-4.366, -9.384, 9.51], [-3.198, -3.223, 9.527], [-0.222, -5.14, 9.707], [-1.353, -11.266, 9.727], [-4.365, -11.277, 9.738], [-3.26, -5.118, 9.759], [-5.901, 0.004, 10.116], [-1.743, -6.131, 10.124], [-2.858, -0.019, 10.144], [-4.776, -6.124, 10.134], [-4.76, -2.942, 10.714], [-1.704, -3.008, 10.741], [-5.812, -9.098, 10.729], [-2.77, -9.177, 10.793], [-2.585, -6.682, 12.596], [-5.114, -8.974, 12.7], [-2.046, -9.83, 12.718], [-5.59, -5.974, 12.705], [-2.792, -0.604, 12.726], [-1.696, -3.72, 12.714], [-5.881, -12.076, 12.713], [-4.785, -2.743, 12.787], [-3.725, -4.746, 14.182], [-3.988, -10.876, 14.198], [-0.814, -1.751, 14.229], [-0.86, -7.863, 14.228], [-2.322, -6.3, 15.951], [-5.346, -3.262, 15.93], [-2.376, -0.16, 15.9], [-5.452, -9.384, 15.98], [-2.323, -3.227, 15.981], [-5.414, -0.188, 15.966], [-2.408, -9.367, 15.916], [-5.353, -6.301, 15.895], [-3.886, -7.842, 17.579], [-0.786, -4.769, 17.589], [-3.86, -1.688, 17.601], [-0.888, -10.916, 17.607], [-5.391, -6.319, 19.255], [-5.355, -3.242, 19.264], [-2.323, -3.241, 19.264], [-2.353, -0.192, 19.297], [-5.391, -0.163, 19.274], [-5.425, -9.37, 19.264], [-2.385, -9.369, 19.264], [-2.353, -6.291, 19.231], [-0.886, -7.823, 20.921], [-3.858, -4.794, 20.927], [-0.784, -1.714, 20.94], [-3.883, -10.896, 20.949], [-2.372, -6.322, 22.628], [-2.318, -3.258, 22.547], [-5.342, -3.221, 22.598], [-5.349, -0.183, 22.633], [-2.318, -0.184, 22.577], [-2.404, -9.373, 22.612], [-5.448, -9.355, 22.548], [-5.41, -6.296, 22.562]]}}, {"contact_face": "(110)", "contact_strains_percent": [1.2, -3.8], "area_angstrom2": 55.9, "formula": "Ga48Ir8O72Sn22", "electron_barrier_eV": 0.94, "hole_barrier_eV": 3.24, "interface_energy_J_per_m2": 1.41, "k_mesh": [4, 4, 1], "largest_force_eV_per_angstrom": 0.119, "relaxation_settled": true, "thickest_mixed_layer_angstrom": 0.0, "contact_atoms": 30, "contact_atoms_over_3.6_angstrom_from_the_semiconductors": 24, "structure_from_the_learned_potential": {"lattice_angstrom": [[4.557, 6.128, 0.0], [-4.557, 6.128, 0.0], [2.274, 1.484, 36.052]], "species": ["Sn", "Sn", "Sn", "Sn", "Ir", "Ir", "Sn", "Sn", "Sn", "O", "O", "O", "Ga", "Ga", "Ga", "O", "O", "O", "Ga", "Ga", "Ga", "O", "O", "O", "O", "O", "O", "Ga", "Ga", "Ga", "O", "O", "O", "Ga", "Ga", "Ga", "O", "O", "O", "O", "O", "O", "Ga", "Ga", "Ga", "O", "O", "O", "Ga", "Ga", "Ga", "O", "O", "O", "O", "O", "O", "Ga", "Ga", "Ga", "O", "O", "O", "Ga", "Ga", "Ga", "O", "O", "O", "O", "O", "O", "Ga", "Ga", "Ga", "O", "O", "O", "Ga", "Ga", "Ga", "O", "O", "O", "O", "O", "O", "Ga", "Ga", "Ga", "O", "O", "O", "Ga", "Ga", "Ga", "O", "O", "O", "O", "O", "O", "Ga", "Ga", "Ga", "O", "O", "O", "Ga", "Ga", "Ga", "O", "O", "O", "O", "O", "O", "Ga", "Ga", "Ga", "O", "O", "O", "Ga", "Ga", "Ga", "O", "O", "O", "Sn", "Sn", "Sn", "Ir", "Ir", "Sn", "Sn", "Sn", "Sn", "Sn", "Sn", "Ir", "Ir", "Sn", "Sn", "Sn", "Sn", "Ir", "Ir", "Sn", "Sn"], "cartesian_positions_angstrom": [[-0.785, 10.129, -14.63], [-0.73, 4.008, -14.612], [-0.66, 7.159, -14.513], [3.699, 7.15, -14.502], [1.52, 5.557, -14.551], [-3.036, 5.51, -14.489], [-3.043, 7.65, -12.626], [-3.047, 4.471, -12.093], [1.52, 5.286, -11.962], [-3.041, 6.313, -10.844], [0.111, 6.251, -10.706], [2.926, 6.252, -10.703], [-1.556, 3.35, -10.206], [0.034, 9.475, -10.203], [1.521, 3.395, -10.134], [-0.015, 2.34, -9.991], [-1.506, 8.464, -9.982], [1.519, 8.476, -9.7], [-1.459, 6.56, -9.566], [-0.064, 0.434, -9.564], [1.517, 6.619, -9.378], [-0.012, 10.831, -8.867], [-1.512, 4.703, -8.868], [1.518, 4.665, -8.74], [-3.04, 6.755, -8.196], [-0.021, 6.747, -8.09], [3.058, 6.747, -8.09], [-3.04, 4.855, -7.448], [3.036, 4.841, -7.394], [0.001, 4.841, -7.395], [0.0, 2.926, -7.137], [-1.521, 9.054, -7.135], [1.518, 9.084, -7.06], [-3.039, 8.054, -6.826], [3.038, 8.088, -6.781], [-0.001, 8.088, -6.781], [-1.528, 5.21, -6.276], [0.006, 11.338, -6.275], [1.518, 5.235, -6.246], [3.04, 7.604, -5.023], [-0.003, 7.604, -5.023], [-3.039, 7.615, -5.048], [-1.519, 4.751, -4.484], [0.0, 10.878, -4.484], [1.519, 4.751, -4.484], [-1.519, 9.885, -4.196], [0.0, 3.757, -4.196], [1.519, 9.885, -4.196], [-1.519, 7.976, -3.866], [0.0, 1.848, -3.866], [1.519, 7.976, -3.866], [-1.519, 6.085, -3.178], [0.0, 12.213, -3.178], [1.519, 6.085, -3.178], [3.038, 8.141, -2.462], [0.0, 8.141, -2.462], [-3.038, 8.141, -2.462], [3.038, 6.251, -1.775], [0.0, 6.251, -1.775], [-3.038, 6.251, -1.775], [3.038, 4.341, -1.445], [0.0, 4.341, -1.445], [-3.038, 4.341, -1.445], [-1.519, 3.348, -1.156], [0.0, 9.476, -1.156], [1.519, 3.348, -1.156], [-1.519, 6.604, -0.616], [0.0, 0.476, -0.616], [1.519, 6.604, -0.616], [-1.519, 2.88, 0.616], [0.0, 9.008, 0.616], [1.519, 2.88, 0.616], [-1.519, 6.136, 1.156], [0.0, 0.008, 1.156], [1.519, 6.136, 1.156], [3.038, 5.143, 1.445], [0.0, 5.143, 1.445], [-3.038, 5.143, 1.445], [-1.519, 9.361, 1.775], [0.0, 3.233, 1.775], [1.519, 9.361, 1.775], [-1.519, 7.471, 2.462], [0.0, 1.343, 2.462], [1.519, 7.471, 2.462], [-1.519, 3.399, 3.178], [0.0, 9.527, 3.178], [1.519, 3.399, 3.178], [3.038, 7.636, 3.866], [0.0, 7.636, 3.866], [-3.038, 7.636, 3.866], [3.038, 5.727, 4.196], [0.0, 5.727, 4.196], [-3.038, 5.727, 4.196], [-1.519, 4.734, 4.484], [0.0, 10.861, 4.484], [1.519, 4.734, 4.484], [-1.516, 8.009, 5.023], [-0.002, 1.881, 5.023], [1.52, 7.998, 5.049], [-1.526, 4.276, 6.276], [0.007, 10.404, 6.276], [1.52, 4.251, 6.247], [-1.517, 7.525, 6.781], [0.001, 1.396, 6.781], [1.521, 7.56, 6.827], [-3.037, 6.529, 7.058], [3.038, 6.558, 7.136], [0.003, 6.558, 7.135], [0.002, 4.644, 7.395], [3.037, 4.644, 7.396], [-3.038, 4.631, 7.448], [-0.021, 2.738, 8.089], [-1.498, 8.866, 8.089], [1.52, 8.859, 8.194], [1.518, 4.819, 8.739], [-1.51, 4.782, 8.868], [-0.007, 10.911, 8.87], [1.519, 2.863, 9.376], [-1.457, 2.922, 9.562], [-0.062, 9.051, 9.565], [-3.035, 7.136, 9.694], [-0.011, 7.147, 9.984], [3.051, 7.145, 9.986], [1.519, 6.088, 10.133], [-4.52, 6.139, 10.206], [-1.551, 6.136, 10.207], [0.111, 3.229, 10.703], [-1.631, 9.363, 10.704], [1.52, 9.298, 10.842], [1.518, 4.202, 11.959], [-3.036, 5.02, 12.094], [1.531, 7.978, 12.624], [1.523, 10.115, 14.494], [1.524, 3.936, 14.543], [-0.652, 2.334, 14.49], [-0.853, 8.454, 14.508], [-0.728, 5.49, 14.634], [3.775, 5.477, 14.616], [-3.028, 5.488, 16.844], [1.519, 5.478, 16.879], [-0.752, 7.032, 16.962], [3.802, 7.026, 16.902], [1.534, 2.439, 16.878], [1.515, 8.569, 16.778], [-0.75, 8.534, 19.272], [-0.769, 2.409, 19.167], [1.517, 10.072, 19.094], [1.52, 3.949, 19.147], [3.802, 5.497, 19.17], [-0.764, 5.486, 19.21]]}, "structure_relaxed_in_r2scan": {"lattice_angstrom": [[4.557, 6.128, 0.0], [-4.557, 6.128, 0.0], [2.314, 1.353, 35.998]], "species": ["Sn", "Sn", "Sn", "Sn", "Ir", "Ir", "Sn", "Sn", "Sn", "O", "O", "O", "Ga", "Ga", "Ga", "O", "O", "O", "Ga", "Ga", "Ga", "O", "O", "O", "O", "O", "O", "Ga", "Ga", "Ga", "O", "O", "O", "Ga", "Ga", "Ga", "O", "O", "O", "O", "O", "O", "Ga", "Ga", "Ga", "O", "O", "O", "Ga", "Ga", "Ga", "O", "O", "O", "O", "O", "O", "Ga", "Ga", "Ga", "O", "O", "O", "Ga", "Ga", "Ga", "O", "O", "O", "O", "O", "O", "Ga", "Ga", "Ga", "O", "O", "O", "Ga", "Ga", "Ga", "O", "O", "O", "O", "O", "O", "Ga", "Ga", "Ga", "O", "O", "O", "Ga", "Ga", "Ga", "O", "O", "O", "O", "O", "O", "Ga", "Ga", "Ga", "O", "O", "O", "Ga", "Ga", "Ga", "O", "O", "O", "O", "O", "O", "Ga", "Ga", "Ga", "O", "O", "O", "Ga", "Ga", "Ga", "O", "O", "O", "Sn", "Sn", "Sn", "Ir", "Ir", "Sn", "Sn", "Sn", "Sn", "Sn", "Sn", "Ir", "Ir", "Sn", "Sn", "Sn", "Sn", "Ir", "Ir", "Sn", "Sn"], "cartesian_positions_angstrom": [[-0.79, 10.18, -14.572], [-0.728, 4.049, -14.521], [-0.657, 7.194, -14.474], [3.691, 7.189, -14.478], [1.511, 5.588, -14.513], [-3.03, 5.564, -14.469], [-3.039, 7.667, -12.631], [-3.037, 4.47, -12.076], [1.517, 5.311, -11.938], [-3.041, 6.305, -10.85], [0.117, 6.261, -10.692], [2.92, 6.261, -10.694], [-1.541, 3.342, -10.216], [0.025, 9.468, -10.215], [1.522, 3.384, -10.137], [-0.01, 2.327, -9.962], [-1.505, 8.455, -9.954], [1.521, 8.488, -9.691], [-1.461, 6.552, -9.562], [-0.06, 0.423, -9.563], [1.519, 6.639, -9.357], [-0.012, 10.823, -8.856], [-1.507, 4.696, -8.856], [1.519, 4.66, -8.735], [-3.038, 6.748, -8.19], [-0.016, 6.746, -8.078], [3.056, 6.746, -8.08], [-3.038, 4.855, -7.457], [3.037, 4.842, -7.401], [0.001, 4.842, -7.4], [0.004, 2.927, -7.12], [-1.523, 9.055, -7.117], [1.519, 9.085, -7.053], [-3.038, 8.049, -6.83], [3.039, 8.093, -6.782], [-0.0, 8.093, -6.782], [-1.527, 5.202, -6.27], [0.008, 11.329, -6.27], [1.519, 5.226, -6.243], [3.04, 7.617, -5.019], [-0.002, 7.617, -5.018], [-3.038, 7.62, -5.042], [-1.519, 4.751, -4.484], [0.0, 10.878, -4.484], [1.519, 4.751, -4.484], [-1.519, 9.885, -4.196], [0.0, 3.757, -4.196], [1.519, 9.885, -4.196], [-1.519, 7.976, -3.866], [0.0, 1.848, -3.866], [1.519, 7.976, -3.866], [-1.519, 6.085, -3.178], [0.0, 12.213, -3.178], [1.519, 6.085, -3.178], [3.038, 8.141, -2.462], [0.0, 8.141, -2.462], [-3.038, 8.141, -2.462], [3.038, 6.251, -1.775], [0.0, 6.251, -1.775], [-3.038, 6.251, -1.775], [3.038, 4.341, -1.445], [0.0, 4.341, -1.445], [-3.038, 4.341, -1.445], [-1.519, 3.348, -1.156], [0.0, 9.476, -1.156], [1.519, 3.348, -1.156], [-1.519, 6.604, -0.616], [0.0, 0.476, -0.616], [1.519, 6.604, -0.616], [-1.519, 2.88, 0.616], [0.0, 9.008, 0.616], [1.519, 2.88, 0.616], [-1.519, 6.136, 1.156], [0.0, 0.008, 1.156], [1.519, 6.136, 1.156], [3.038, 5.143, 1.445], [0.0, 5.143, 1.445], [-3.038, 5.143, 1.445], [-1.519, 9.361, 1.775], [0.0, 3.233, 1.775], [1.519, 9.361, 1.775], [-1.519, 7.471, 2.462], [0.0, 1.343, 2.462], [1.519, 7.471, 2.462], [-1.519, 3.399, 3.178], [0.0, 9.527, 3.178], [1.519, 3.399, 3.178], [3.038, 7.636, 3.866], [0.0, 7.636, 3.866], [-3.038, 7.636, 3.866], [3.038, 5.727, 4.196], [0.0, 5.727, 4.196], [-3.038, 5.727, 4.196], [-1.519, 4.734, 4.484], [0.0, 10.861, 4.484], [1.519, 4.734, 4.484], [-1.517, 7.997, 5.018], [-0.002, 1.869, 5.019], [1.519, 7.994, 5.041], [-1.528, 4.284, 6.271], [0.007, 10.412, 6.271], [1.518, 4.26, 6.243], [-1.52, 7.523, 6.783], [-0.001, 1.395, 6.784], [1.518, 7.567, 6.83], [-3.039, 6.53, 7.054], [3.034, 6.561, 7.12], [0.003, 6.561, 7.118], [0.001, 4.646, 7.401], [3.036, 4.646, 7.401], [-3.039, 4.633, 7.458], [-0.019, 2.742, 8.081], [-1.504, 8.87, 8.08], [1.518, 8.869, 8.191], [1.518, 4.829, 8.735], [-1.508, 4.794, 8.857], [-0.014, 10.921, 8.856], [1.518, 2.852, 9.359], [-1.461, 2.939, 9.566], [-0.06, 9.066, 9.564], [-3.041, 7.13, 9.69], [-0.016, 7.163, 9.955], [3.046, 7.164, 9.963], [1.514, 6.106, 10.137], [-4.537, 6.148, 10.216], [-1.546, 6.149, 10.216], [0.117, 3.229, 10.697], [-1.639, 9.358, 10.696], [1.52, 9.314, 10.853], [1.518, 4.184, 11.94], [-3.044, 5.025, 12.077], [1.514, 7.961, 12.641], [1.503, 10.08, 14.477], [1.52, 3.933, 14.519], [-0.662, 2.334, 14.488], [-0.867, 8.457, 14.486], [-0.737, 5.471, 14.578], [3.76, 5.474, 14.528], [-3.032, 5.445, 16.835], [1.525, 5.46, 16.865], [-0.77, 6.986, 16.9], [3.819, 6.976, 16.839], [1.533, 2.408, 16.857], [1.523, 8.532, 16.76], [-0.735, 8.478, 19.251], [-0.745, 2.347, 19.152], [1.557, 10.023, 19.109], [1.527, 3.907, 19.17], [3.82, 5.422, 19.139], [-0.738, 5.436, 19.17]]}}], "notes_on_the_results": {"notes": ["the search could add or remove atoms at the chemical potentials given, as if from a reservoir, and the interface energy includes what that gained; had the two crystals been their only source, with pure elements left over, the same cells would give 1.57 J/m², or less if those elements reacted in turn", "the valence edge is the highest level on the k-mesh, without spin–orbit coupling, so the gap and the hole barrier may be a little over this method's converged values"]}, "run_times": ["structure search with the learned potential PET-MAD, 2 runs (150 to 216 atoms): 1,063 to 1,251 s each on 16 vCPUs (AMD EPYC).", "r²SCAN relaxation, 2 runs (150 to 216 atoms): 151 to 508 s each on 16 vCPUs (AMD EPYC, Intel Xeon).", "r²SCAN single point (216 atoms): 1,415 s on 16 vCPUs (Intel Xeon).", "r²SCAN single point (150 atoms): 215 s on 16 vCPUs (Intel Xeon)."]}